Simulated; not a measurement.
{"formula": "Ti3Fe2Ru", "space_group": "P4/mmm", "property": "magnetocrystalline anisotropy and orbital moments", "method": {"name": "r²SCAN with spin–orbit coupling, in the projected form, by second variation, summed by tetrahedra", "program": "dft", "known_error": "On 20 ferromagnetic metals in our tests, given their measured structures and orders, it had the measured easy direction for 16 and the anisotropy constant within a factor of two for 10, but another order can reverse its sign. r²SCAN has no unique form for spins that can tilt. On 60 random magnets with small cells, in the DFT code but with smearing, older PAW data and coarser k-meshes, the spin–orbit part in its multicollinear form, which we trust less, differed from the projected form's by a median of 21%, and had the other sign for 6. In the projected form, second variation came within 10% of self-consistent runs for 56 of the 58 of those that had both."}, "notes": ["The anisotropy is for 0 K, and includes the dipolar energy. We haven't tested the orbital moments against measurements.", "The remaining notes are on the crystal's structure and ground state.", "r²SCAN puts the magnetic metals Cr, Fe and Co too low in energy beside many of their compounds, so one that has been made can seem unstable, most of all where that element is among its competing phases.", "r²SCAN can give a metal moments that are too large, or that the real one lacks, and can choose the wrong order."], "caution": "The crystal's structure or ground state is in some doubt; see the notes after the results.", "structure": {"cell": {"a": 3.005, "c": 8.941}, "sites": [["Ti", "1a", 0, 0, 0], ["Ti", "2g", 0, 0, 0.3263], ["Fe", "2h", 0.5, 0.5, 0.164], ["Ru", "1d", 0.5, 0.5, 0.5]], "relaxed_in": "r²SCAN", "starting_structure": "a calculated one from the Alexandria database"}, "values": {"anisotropy_constant_MJ_per_m3": -0.13, "anisotropy_energy_meV_per_magnetic_atom": -0.022, "easy_plane_at_right_angles_to": "c", "direction_is_clear_of_the_k_point_error": true, "orbital_moments_μB": {"spins along c": {"Ti1": -0.012, "Ti2": -0.006, "Fe": 0.018}, "spins along a": {"Ti1": -0.013, "Ti2": -0.008, "Fe": 0.018}}}, "ground_state": {"method": "r²SCAN", "program": "dft", "energy_above_hull_meV_per_atom": 15, "magnetic_order": "antiferromagnetic", "kind_of_order_is_decided_in_this_method": false}, "notes_on_the_results": {"notes": ["In the calculated order, spins are opposed in all of the Fe–Ti1 pairs at 2.58 Å and in none of the Fe–Fe pairs at 2.93 Å. An element's sites are numbered as they come in the structure. The real crystal's pattern can be another.", "Spin–orbit coupling is added to the collinear state by second variation. In r²SCAN the spin moments within atomic spheres are Ti1 ±0.56, Ti2 ±0.28, Fe ±1.08 μB. The magnetic atoms are taken to be those of Ti1 and Fe.", "The spins lie in the plane at right angles to c. Along c they cost 0.0216 meV per magnetic atom more, so K = −0.128 MJ/m³, to within about 0.028 from the k-points and how they are summed.", "In meV per magnetic atom, the energy along a less that along c is made of −0.0168 from spin–orbit coupling in second variation with smearing, −0.0039 from removing the smearing and −0.0008 from the dipolar fields between the atoms (without a sample's shape). Half the change in each element's spin–orbit energy is Ti −0.0037, Fe −0.0163, Ru +0.0040. That splits what two elements cause together equally between them, and would add up to the first part if second order were exact.", "Orbital moments are means over a site's atoms, projected on orthogonalised (Löwdin) atomic orbitals, in second variation, and positive where parallel to the atom's spin.", "The dipolar part is summed over the spin density of the run without spin–orbit coupling. It leaves out each atom's field on itself, taking an atom to be all the points that lie nearest to it. With touching spheres as the atoms, it would be −0.0004 meV per magnetic atom, in place of −0.0008.", "In its projected form, r²SCAN sees the spin density only along the direction that is being tested, so a tilt of the spins away from that direction has no exchange field.", "The finest k-mesh has 2,304 points. The directions' energies are summed on it by tetrahedra, which have no smearing but converge more slowly with the k-mesh. The density, the spin and orbital moments and the elements' shares have a Gaussian smearing of 0.1 eV. The PAW data and the cutoff, of 561 eV, are the defaults of the DFT code.", "The remaining notes are on the crystal's structure and ground state.", "The magnetic order is undecided, since the lowest states are too close to rank with confidence."]}, "run_times": {"this_property": ["r²SCAN single point (12 atoms, 288 k-points, spin-polarised): 80 s on 4 vCPUs (Intel Xeon).", "NumPy and SciPy, dipolar sum over the spin density: 11 s on 4 vCPUs (Intel Xeon).", "r²SCAN single point with force-theorem magnetic anisotropy, continued from the converged state (12 atoms, 288 k-points, 2,304-point k-mesh for the non-self-consistent bands, spin-polarised): 10 min on 4 vCPUs (Intel Xeon).", "Together these used 47 vCPU-minutes."]}}